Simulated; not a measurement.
{"formula": "CdTe", "space_group": "P6_3mc", "property": "point defect", "of": {"defect": "Cd on Te's site"}, "method": {"name": "r²SCAN+rVV10 supercell at one k-point, searched from several starting structures in PBEsol, corrected for its size, and set against HSE06's band edges", "program": "VASP 6.6.1, with our DFT code for the band edges and the permittivity, and pydefect 0.10.1 for the correction", "known_error": "This sort of defect wasn't checked systematically, but donors' levels deeper than 0.1 eV were 0.4 eV from measured ones on average, and anion vacancies' 0.6 eV; formation energies were 0.5 eV off for Schottky and Frenkel pairs, nearly all in halides, and a like calculation of neutral oxygen vacancies was 0.8 eV off."}, "notes": ["Charges from +2 to −4 were calculated, in a supercell of 48 atoms whose images lie 11.9 Å apart. There, at one mean-value k-point, away from Γ, VASP relaxed 20 defect structures with PBEsol, and then, with r²SCAN+rVV10, the best at each charge that the defect held. A relaxation stops, often at its first step in the second functional, once it is predicted to gain under 4 meV more in the first or 8 meV in the second, and that gain is counted. One that runs out of steps may have up to 50 meV left. The size correction (after Kumagai and Oba) uses a static permittivity of 10.0 to 10.4 by axis.", "The remaining notes are on the crystal's structure and ground state.", "The gap in r²SCAN+rVV10 is typically 20 to 30% too narrow, by our tests.", "With spin–orbit coupling a gap in r²SCAN+rVV10 is usually too narrow, so it needn't be nearer the real one than the gap without."], "caution": "Some of these results are doubtful; see the notes after them.", "values": {"host_band_gap_eV": 1.61, "stable_charges": [2, 1, 0, -1], "transition_levels": [{"charges": "+2/+1", "above_valence_band_eV": 0.85, "below_conduction_band_eV": 0.76}, {"charges": "+1/0", "above_valence_band_eV": 0.87, "below_conduction_band_eV": 0.74}, {"charges": "0/-1", "above_valence_band_eV": 1.45, "below_conduction_band_eV": 0.16}], "formation_energy_with_fermi_level_at_valence_band_top_eV": {"+2": 0.47, "+1": 1.32, "0": 2.19, "-1": 3.64, "-2": 5.57}, "formation_energy_with_fermi_level_in_mid_gap_eV": 2.08, "growth_for_these_energies": {"favours_the_defect": "most", "chemical_potentials_from_elements_at_0_K_eV": {"Cd": 0.0, "Te": -1.03}, "in_equilibrium_with": ["elemental Cd"]}, "opposite_growth": {"chemical_potentials_from_elements_at_0_K_eV": {"Cd": -1.03, "Te": 0.0}, "in_equilibrium_with": ["elemental Te"], "adds_to_formation_energy_eV": 2.05}, "unpaired_electrons": {"+2": 0, "+1": 1, "0": 0, "-1": 1}, "capture_of_a_carrier": {"charge_before": 1, "captures": "hole", "zero_phonon_line_eV": 0.85, "relaxation_energy_eV": 0.41, "mean_phonon_energy_meV": 11, "huang_rhys_factor": 35.7, "classical_barrier_to_nonradiative_capture_eV": 0.12, "emission_peak_if_radiative_eV": 0.44, "emission_width_at_300_K_eV": 0.34}}, "structure": {"cell": {"a": 4.605, "c": 7.55}, "sites": [["Cd", "2b", "1/3", "2/3", 0], ["Te", "2b", "1/3", "2/3", 0.3742]], "relaxed_in": "r²SCAN+rVV10", "starting_structure": "a calculated one from the Materials Project"}, "ground_state": {"method": "r²SCAN+rVV10", "program": "our DFT code", "energy_above_hull_meV_per_atom": 0, "magnetic_order": "none"}, "notes_on_the_results": {"notes": ["Aligned by the mean electrostatic potential, HSE06's valence-band top lies 0.22 eV below r²SCAN+rVV10's, and its conduction-band bottom 0.18 eV above r²SCAN+rVV10's, whose gap is 1.21 eV with the supercell's settings. These values leave out spin–orbit coupling, which narrows the ground state's gap by 0.26 eV. Unless it is said below, a deep level stays put while those edges move, so its depth changes by that edge's shift.", "At a charge of −1, with one unpaired electron and 62% of the atoms' spin on three Cd and one Te, it has 4 Cd at 2.70 to 2.92 Å, where Te had 4 Cd at 2.82 Å, and lies 0.6 Å off the site, and 2 Cd atoms have moved 0.9 to 1.0 Å off their sites. At a charge of 0, it has 4 Cd at 2.74 to 2.82 Å, where Te had 4 Cd at 2.82 Å, and 3 Cd atoms have moved 0.6 to 0.7 Å off their sites. At a charge of +1, with one unpaired electron and 61% of the atoms' spin on three Cd and one Te, it has 4 Cd at 2.80 to 3.41 Å, where Te had 4 Cd at 2.82 Å. At a charge of +2, it has 3 Cd at 2.98 to 3.06 Å, where Te had 4 Cd at 2.82 Å (of which 1 Cd is now 4.68 Å away), and lies 1.2 Å off the site.", "At a charge of +1 the defect can capture a hole from the valence-band top, which frees 0.85 eV. The atoms then move, by 14.0 amu^½ Å in mass-weighted distance, and give 0.41 eV to phonons, so the emission peaks at 0.44 eV. Of that relaxation, 0.06 eV is the correction for the cell's size, mostly for the ions' polarisation beyond it. The motion and its forces are only those within the cell. By the forces that set off that motion, the phonons' mean energy is 11 meV, and so the Huang–Rhys factor is 36. That makes the band 0.16 eV wide at half its height in the cold, and 0.34 eV at 300 K. The two states' parabolas cross 0.12 eV up, which is the classical barrier to capture without light. Any error in HSE06's gap passes into these energies. Stiff modes rule the phonons' mean energy, so the Huang–Rhys factor is a lower bound. In our tests in GaN, this method's emission peaks were 0.15 to 0.9 eV too low.", "With the Fermi level at the valence-band top, the formation energy is 8.39 eV at a charge of −3 and 11.30 eV at −4. By these runs those charges are never stable, and in a larger cell the defect may not keep them.", "At a charge of −2, where it isn't stable, the last carriers may be the band's own, which only so small a cell holds near the defect. The level (0/−1) lies inside r²SCAN's own conduction band, and would leave the gap if it moved with that edge to HSE06's. The charge +1 is stable by only 0.01 eV, which is within this method's error, so it may not be stable at all. Only the nearest neighbours are listed, so longer bonds may be left out.", "Another form of this crystal is 3 meV per atom lower, so this one may be unstable to a distortion that this supercell can't hold."]}, "run_times": {"this_property": ["Our DFT code, r²SCAN single point, 2 runs (4 atoms): 6 s (75 k-points) and 7 s (320 k-points) on 4 vCPUs (AMD EPYC).", "Our DFT code, r²SCAN single point with band energies, 3 runs (4 atoms): from 6 s (75 k-points, bands at 3 k-points) to 10 s (75 k-points, bands at 60 k-points) on 4 vCPUs, summing to 22 s.", "Our DFT code, HSE06 single point (4 atoms, 144 k-points): 20 s on 16 vCPUs (AMD EPYC).", "Our DFT code, r²SCAN DFPT Γ-point phonons, permittivity and Born charges with their ground state (4 atoms, 196 k-points, 600-point k-mesh for the density and further k-points of its own for the field's response): 91 s on 4 vCPUs (AMD EPYC).", "pydefect, finite-size charge corrections, 24 runs: 2 to 4 s each on 4 vCPUs, summing to 54 s.", "Its runs, timed or not, include those on the perfect crystal, and any on an element, but not those behind its hull of competing phases."]}}